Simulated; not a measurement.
{"fragment": "Ni(acac)", "formula": "NiC5H7O2", "abbreviations": {"acac": "acetylacetonate, C5H7O2"}, "face": "Ni₂Al₃(10-11)", "about": "Part of a network of reactions for the thermal atomic layer deposition of Ni2Al3 on itself. The slab was cut from the crystal at rev-vdW-DF2's lattice (a = 4.023, c = 4.895 Å), and is 8.5 Å thick, with its lowest 56% of atoms held and Al outermost. In rev-vdW-DF2 it had the lowest surface energy of 27 endings of 9 low-index faces that aren't polar, each in its smallest cell, at chemical potentials midway between those of the film's equilibria with its two neighbouring solids. In rev-vdW-DF2's tests of this slab with Cl, CO and an adatom, a finer k-mesh than the energies' moved an energy of adsorption by up to 0.01 eV (0.9%), a wider cell (where the site was the same) by 0.01 eV (0.9%), and more held layers by 0.04 eV (2.9%), where the percentages are of those energies' mean size.", "method": "Plane-wave PAW DFT. rev-vdW-DF2 made the structures and vibrations, from starts that learned potentials proposed, and r²SCAN+rVV10, optB88-vdW and RPBE are single points on those structures. optB88-vdW is close kin to rev-vdW-DF2, so their agreement shows little, and RPBE has no dispersion, so it binds large fragments too weakly. A star marks what is adsorbed. Each fragment is alone in its cell on a clean face, where a film that grows is crowded and rough. Energies are electronic, with no zero-point energy unless they say so. The slab is Al60Ni30, with its lowest 50 atoms held, in a cell of 1.21 nm² by 27.5 Å, with a dipole correction. Its k-mesh is 2×2 shifted for structures and 3×3 for energies, which are extrapolated from a Gaussian smearing of 0.2 eV. Each energy had a search for lower electronic states. rev-vdW-DF2's also tested for a magnet, and the other methods have spin only where it found one. Free molecules and solids were relaxed in rev-vdW-DF2 too, in cells and meshes of their own, and each method has one cutoff for them and the slab. Atoms count as bonded within 1.22 times the sum of their covalent radii plus 0.1 Å, and hollows of different stacking aren't told apart. Wavenumbers are with the slab held still, so by the reduced mass the stretch of a bond to one of its atoms is too low, by up to about half where that atom is much the lighter.", "search": "The learned potential PET-MAD relaxed 112 starts, which were made by docking it at random sites. It then tried 96 changes to the lowest. Another learned potential relaxed 144 more starts. DFT relaxed 7 of the proposed structures. Its state came from none of those searches' starts, but from a second search or a saddle's descent.", "known_errors": ["Against 9 binding energies of H, O and small molecules on Ru, Rh and Ir, derived from measurements, the mean absolute error was 0.33 eV (29% of the mean size) in rev-vdW-DF2, 0.49 (43%) in r²SCAN+rVV10, 0.33 (29%) in optB88-vdW and 0.29 (25%) in RPBE. In rev-vdW-DF2, all of them were too strong. RPBE's error is mostly that of NH₃ and two alkanes, which it binds too weakly or not at all. In rev-vdW-DF2, 7 differences between them of over 0.2 eV (0.61 on average) were 25% off, and 100% had the right sign. So rev-vdW-DF2 missed our pass mark (0.2 eV and 25%, with differences under 50% off and 85% right in sign). Trends between faces are barely tested. No measured case had a halogen, a precursor or a large ligand, or was on Mo or a compound.", "In all 26 whole reactions that were checked against tabulated enthalpies (of metal halides, carbonyls and RuO₄), all four methods put the way from the gaseous precursor to the film too far uphill, by a mean 1.6 to 1.9 eV a molecule (47% to 57% of the mean size). Their spread doesn't show this error, and how it's shared among the steps is unknown.", "A random 75 early fragments were searched again, about three times as hard and from another seed. In rev-vdW-DF2 that found a state over 0.1 eV lower (3% of a mean formation energy) in 6 of them, by at most 0.8 eV. The larger ones among them had had about 50 to 65 starts on PET-MAD, where later ones have 112."], "first_starts_that_became_something_else_on_PET-MAD": {"Ni* + acac*": 1}, "formation_energy_eV": {"reaction": "Ni(solid) + 5 CH4(g) + 2 H2O(g) → Ni(acac)* + 8.5 H2(g)", "rev-vdW-DF2": 2.08, "r²SCAN+rVV10": 2.69, "optB88-vdW": 1.77, "RPBE": 4.08, "range": "2.31 eV, 87% of their mean size (0.92 eV without RPBE)", "signs": "agree"}, "in_rev-vdW-DF2": {"bonded": "Ni to 4 Al; C to 1 Al; O to 2 Al; O to 1 Al", "bonds_to_the_slab_Å": {"Ni1–Al(s)": [2.31, 2.38, 2.4, 2.48], "C6–Al(s)": [2.51], "O7–Al(s)": [1.89, 1.97], "O15–Al(s)": [1.81]}, "own_bonds_Å": {"Ni1–C6": 2.07, "C2–C6": 1.5, "C6–O7": 1.43, "Ni1–C8": 2.12, "C6–C8": 1.46, "C8–C10": 1.41, "C10–C11": 1.5, "C10–O15": 1.31}, "bader_charge_e": -3.4, "bader_charges_e": {"Ni1": -1.57, "C2": 0.04, "C6": 0.31, "O7": -1.42, "C8": -0.14, "C10": 0.68, "C11": 0.03, "O15": -1.38}, "work_function_eV": {"clean": 3.87, "with_it": 3.6}, "largest_move_of_a_slab_atom_Å": 0.35, "poses_and_their_eV_above_it_on_the_structures_mesh": [["Ni to 4 Al; C to 1 Al; O to 2 Al; O to 1 Al", 0.0], ["Ni to 4 Al; C to 1 Al; O to 2 Al (×2)", 0.12], ["Ni to 4 Al; C to 1 Al (×2); O to 2 Al; O to 1 Al", 0.41], ["Ni to 4 Al; C to 1 Al (×2); O to 2 Al", 0.44], ["Ni to 4 Al; C to 1 Al; O to 1 Al (×2)", 0.46], ["Ni to 4 Al and 1 Ni; C to 1 Al (×2); O to 2 Al; O to 1 Al", 0.56], ["Ni to 4 Al and 1 Ni; O to 1 Al; C to 1 Al (×2); O to 2 Al", 0.62]], "structure_Å": "Ni1 0.00 0.00 1.48; C2 -0.98 2.42 3.21; H3 -0.61 3.28 3.80; H4 -1.37 1.66 3.90; H5 -1.82 2.78 2.59; C6 0.13 1.87 2.36; O7 0.67 2.82 1.45; C8 1.13 1.00 2.97; H9 0.78 0.42 3.84; C10 2.51 0.92 2.74; C11 3.35 -0.05 3.51; H12 4.13 0.49 4.08; H13 2.76 -0.67 4.19; H14 3.89 -0.72 2.81; O15 3.19 1.69 1.92; Al(s) -1.75 0.76 0.06; Al(s) 1.54 -1.21 0.10; Al(s) 0.85 1.53 -0.02; Al(s) -1.01 -1.80 0.12; Al(s) 0.31 4.17 0.18; Al(s) 3.66 2.17 0.24"}, "run_times": ["a search for a fragment's poses with the learned potential PET-MAD (105 atoms): 977 s on 16 vCPUs (AMD EPYC).", "relaxations with a learned potential, and not DFT (105 atoms): 11 s on one shared H100.", "rev-vdW-DF2 relaxation of a slab, 8 runs (90 to 105 atoms): 31 to 257 s each on 16 vCPUs (AMD EPYC, Intel Xeon).", "rev-vdW-DF2 single point on a slab, with a search for lower electronic states, 3 runs (90 to 105 atoms): 22 to 611 s each on 16 vCPUs (AMD EPYC, Intel Xeon).", "r²SCAN+rVV10 single point on a slab, with a search for lower electronic states, 2 runs (90 to 105 atoms): 164 to 209 s each on 16 vCPUs (AMD EPYC, Intel Xeon).", "optB88-vdW single point on a slab, with a search for lower electronic states, 2 runs (90 to 105 atoms): 46 to 123 s each on 16 vCPUs (AMD EPYC, Intel Xeon).", "RPBE single point on a slab, with a search for lower electronic states, 2 runs (90 to 105 atoms): 40 to 205 s each on 16 vCPUs (AMD EPYC, Intel Xeon).", "rev-vdW-DF2 force constants of an adsorbate by finite differences in the DFT code, 3 runs (105 atoms): 603 to 1,025 s each on 16 vCPUs (AMD EPYC, Intel Xeon)."]}